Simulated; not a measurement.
{"formula": "Y3TaO7", "space_group": "C222_1", "property": "point defect", "of": {"defect": "Zr on Y's site", "site": ["Y", "8c", 0.2328, 0.2675, 0.2579]}, "method": {"name": "HSE06 supercell at one k-point, with the atoms held where r²SCAN left them after a search in PBEsol, and corrected for its size", "program": "VASP 6.6.1, with our DFT code for the band gap and the permittivities, and pydefect 0.10.1 for the correction", "known_error": "Twenty donors' levels were 0.13 eV from measured ones on average, but the eight deeper than 0.1 eV were 0.3 off and the worst 1.2."}, "notes": ["Where Zr has a partly filled d or f shell, its levels are less sure, since its structures and spins are r²SCAN's, and a hybrid too can misplace such a shell.", "Only the nearest neighbours are listed, so longer bonds may be left out.", "In such a compound of Ta, HSE06's gap may be too wide as well as too narrow, and the levels' depths err with it.", "The remaining notes are on the crystal's structure and ground state.", "In a wide-gap oxide of Ti, V, Nb, Ta, Mo or W, the gap in r²SCAN is typically 0 to 15% below the measured edge of absorption, by our tests."], "caution": "Some of these results are doubtful; see the notes after them.", "values": {"host_band_gap_eV": 5.15, "stable_charges": null, "transition_levels": [{"charges": "+1/-1", "above_valence_band_eV": null, "below_conduction_band_eV": null}]}, "structure": {"cell": {"a": 7.505, "b": 10.491, "c": 7.432}, "sites": [["Y", "4a", -0.0324, 0, 0], ["Y", "8c", 0.2328, 0.2675, 0.2579], ["Ta", "4a", 0.4982, 0, 0], ["O", "4b", 0, 0.1396, 0.25], ["O", "4b", 0, 0.433, 0.25], ["O", "4b", 0, 0.8712, 0.25], ["O", "8c", 0.1804, 0.3717, 0.5425], ["O", "8c", 0.2046, 0.3772, 0.9755]], "relaxed_in": "r²SCAN", "starting_structure": "a measured one from the Crystallography Open Database"}, "ground_state": {"method": "r²SCAN", "program": "our DFT code", "energy_above_hull_meV_per_atom": 0, "magnetic_order": "none"}, "notes_on_the_results": {"notes": ["Charges from +1 to −1 were calculated, in a supercell of 66 atoms whose images lie 9.8 Å apart. There, at one mean-value k-point, away from Γ, VASP relaxed ten defect structures with PBEsol, and then, with r²SCAN, the best at each charge that the defect held. A relaxation stops, often at its first step in the second functional, once it is predicted to gain under 4 meV more in the first or 8 meV in the second, and that gain is counted. One that runs out of steps may have up to 50 meV left. The size correction (after Kumagai and Oba) uses a static permittivity of 22 to 24 by axis. Of two sites it is on the one that is lowest at a charge of +1, by 0.35 eV in PBEsol. Its other charges were started only there, and on another site its levels may differ.", "VASP then ran HSE06 on three of the defect's structures and on the perfect cell, with the atoms held. Those are the states that were stable in r²SCAN or might become so, and the hybrid hasn't tested any other charge. The valence-band top is the perfect cell's highest level, moved by r²SCAN's step from its k-point to the true top, and the gap of 5.1 eV is HSE06's by our DFT code. These values leave out spin–orbit coupling, which narrows the ground state's gap by 0.07 eV.", "The study in r²SCAN has these doubts. At a charge of −1, but for the move of the conduction-band bottom to HSE06's, electrons are bound hardly more deeply than in the perfect crystal, if at all, and may lie on the host. So that charge isn't counted. Whether a charge more negative than +1 is stable isn't known, since that turns on an energy that this method can't give. The hybrid ran only on its structures, so a level beside a charge of −1 isn't settled here either.", "As the Fermi level rises through the gap, the defect's charge seems to go from +1 to −1. (+1/−1) isn't settled, and came out 4.12 eV above the valence-band top and 1.03 eV below the conduction-band bottom. It takes more than one electron at once (negative U), and there the charge 0 lies 0.23 eV higher.", "Counting from the valence-band top, the study from r²SCAN's energies, in the same gap, has (+1/−1) at 4.07 eV. Not all of that study's levels are settled.", "At a charge of +1, it has 7 O at 2.04 to 2.38 Å, where Y had 7 O at 2.20 to 2.46 Å. At a charge of −1, it has 7 O at 2.10 to 2.28 Å, where Y had 7 O at 2.20 to 2.46 Å.", "Another form of this crystal is 1 meV per atom lower, so this one may be unstable to a distortion that this supercell can't hold."]}, "run_times": {"this_property": ["Our DFT code, r²SCAN single point (22 atoms, 36 k-points): 15 s on 4 vCPUs (AMD EPYC).", "Our DFT code, HSE06 single point with band energies (22 atoms, 3×3×3 k-mesh, bands at 4 k-points): 82 s on 16 vCPUs (AMD EPYC).", "Our DFT code, r²SCAN single point with band energies (22 atoms, 64 k-points, bands at 4 k-points): 20 s on 4 vCPUs (AMD EPYC).", "Our DFT code, r²SCAN DFPT Γ-point phonons, permittivity and Born charges with their ground state (22 atoms, 36 k-points, further k-points of its own for the field's response): 81 s on 16 vCPUs (AMD EPYC).", "pydefect, finite-size charge corrections, 11 runs: 2 to 3 s each on 4 vCPUs, summing to 26 s.", "Its runs, timed or not, include those on the perfect crystal, and the semilocal search for the defect's structures."]}}